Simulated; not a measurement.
{"formula": "YVSe4", "space_group": "P-1", "property": "refractive index and optical absorption", "method": {"name": "r²SCAN+rVV10 by independent particles, moved to HSE06's gap, without excitons, local fields, phonons or spin–orbit coupling", "program": "dft", "known_error": "In our tests on 54 crystals with direct gaps over 1.2 eV, it missed the refractive index measured below the gap by 3% on average, while Abbe numbers were about a quarter too high, and absorption near the edge was often only half the measured."}, "notes": ["Local fields would lower the index and the absorption most for light polarised perpendicular to its layers. In our tests on four layered semiconductors, that index less the one within the layers was 0.2 to 0.6 too high, so a large birefringence may be half the real one, and a small one many times too small or of the wrong sign.", "The onsets share the error of HSE06's gap. We have no test on such crystals, and in our tests on other compounds of early transition metals HSE06 was usually wider than the measured gap, mostly an edge of absorption, by 0.4 to 1.0 eV.", "Coordinates of k are in the reciprocal axes of the conventional cell.", "The remaining notes are on the crystal's structure and ground state.", "The gap in r²SCAN+rVV10 is typically 20 to 30% too narrow, by our tests."], "caution": "Some of these results are doubtful; see the notes after them.", "values": {"refractive_index_at_long_wavelengths": 2.81, "electronic_permittivity": 7.89, "refractive_index_at_589_nm": 3.51, "refractive_index_at_589_nm_by_polarisation": {"at 16° from c": 3.16, "at 25° from b": 3.45, "at 14° from a": 3.89}, "birefringence_at_long_wavelengths": 0.288, "birefringence_at_589_nm": 0.727, "abbe_number": null, "onset_of_direct_absorption_at_1_per_μm_eV": 1.95, "onset_above_band_gap_eV": 0.19, "onset_of_direct_absorption_at_10_per_μm_eV": 2.27, "direct_absorption_at_589_nm_per_μm": 2.7, "efficiency_of_an_ideal_solar_cell_0.5_μm_thick_by_direct_absorption_percent": 20.9}, "structure": {"cell": {"a": 6.688, "b": 6.987, "c": 7.163, "alpha": 85.69, "beta": 90.3, "gamma": 81.68}, "sites": [["Y", "2i", 0.2033, 0.1986, 0.0611], ["V", "2i", 0.2982, 0.7641, 0.8056], ["Se", "2i", 0.0749, 0.038, 0.7288], ["Se", "2i", 0.1039, 0.5242, 0.7706], ["Se", "2i", 0.4006, 0.7784, 0.1067], ["Se", "2i", 0.4362, 0.2524, 0.3828]], "relaxed_in": "r²SCAN+rVV10", "starting_structure": "a calculated one from the Open Quantum Materials Database"}, "ground_state": {"method": "r²SCAN+rVV10", "program": "dft", "energy_above_hull_meV_per_atom": 119, "magnetic_order": "none"}, "notes_on_the_results": {"notes": ["Every transition is moved up by 0.64 eV, which makes the least direct gap 1.90 eV, as in HSE06. The band gap in HSE06 is 1.76 eV, and without phonons nothing is absorbed between the two.", "The transition across r²SCAN+rVV10's least direct gap, at a point near k = (0.17, 0.05, 0.34), is weak: its Kane energy 2|p|²/m is 0.03 eV, as a mean over polarisations. The first transition at that point whose mean Kane energy is 1 eV or more lies 2.36 eV higher.", "Some polarisation reaches 1 per μm at 1.93 eV, and at 2.18 eV all of them do, a spread of 0.26 eV. The first polarisation lies at 22° from b and the last nearly perpendicular to the ab plane, 70° apart.", "Up to 9 eV, the mean ε₂, smoothed by 0.1 eV, has peaks of 10 at 3.6 eV and 6.1 at 6.6 eV.", "Light of 589 nm lies above the direct gap, so the index there is the real part of a complex one, which we haven't tested and which can change fast with the wavelength. The mean index rises by 0.2970 from 656 to 486 nm, for an Abbe number of 8.5, which doesn't count, since the crystal absorbs at or near those wavelengths.", "Sunlight (AM1.5G) offers 20.8 mA/cm² above the band gap of 1.76 eV, of which a film 500 nm thick on a mirror, with no reflection at its front, absorbs 15.6 by direct transitions. With only the radiative loss of a perfect absorber with that gap, a film's efficiency would be 20.9%."]}, "run_times": {"this_property": ["HSE06 single point with band energies (12 atoms, 48 k-points, bands at 8 k-points): 29 s on 32 vCPUs (AMD EPYC).", "r²SCAN+rVV10 single point with independent-particle optics (12 atoms, 60 k-points, 168 bands, k·p interpolation between the k-points): 35 s on 16 vCPUs (AMD EPYC).", "r²SCAN+rVV10 single point with independent-particle optics (12 atoms, 60 k-points, 1 k-point for the optics, 39 empty bands): 19 s on 16 vCPUs (AMD EPYC).", "Together these used 30 vCPU-minutes."]}}